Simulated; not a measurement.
{"formula": "Pd2Al", "space_group": "Pnma", "property": "core-level shift in X-ray photoemission", "of": {"line": "Pd 3d", "reference": "palladium, in space group 225"}, "method": {"name": "r²SCAN without spin–orbit coupling, with a core electron lifted to the Fermi level on one atom in a supercell of 48 atoms, and the valence electrons relaxed (ΔSCF). Our own script subtracts the reference crystal's result", "program": "VASP 6.6.1", "known_error": "In our tests on 43 lines of metals it missed the measured shifts by 0.3 eV on average, and Pd's and Pt's in intermetallics were about 0.6 too high."}, "notes": ["The sites of Pd are numbered as the structure lists them, and a value without a site is the mean over its atoms.", "A positive shift is a higher binding energy than the reference's. The initial-state part is from the level's depth in the ground state, and the screening part is positive where the hole is screened less well than in the reference. Satellites, vibrations and surfaces are left out.", "The level's depth is from the crystal's own cell, and the screening part from two runs of the supercell with the same settings, with the hole and without. There the hole's atom is a species of its own, and the others may have softer PAW files.", "The reference was calculated at its measured structure."], "caution": "The crystal's structure or ground state is in some doubt; see the notes after the results.", "values": {"binding_energy_from_the_fermi_level_eV": 336.37, "binding_energy_shift_eV": 1.29, "initial_state_part_eV": 0.64, "screening_part_eV": 0.66, "binding_energy_from_the_fermi_level_by_site_eV": {"Pd1": 336.29, "Pd2": 336.45}, "binding_energy_shift_by_site_eV": {"Pd1": 1.21, "Pd2": 1.38}, "initial_state_part_by_site_eV": {"Pd1": 0.59, "Pd2": 0.69}, "screening_part_by_site_eV": {"Pd1": 0.62, "Pd2": 0.69}, "counted_from": "the Fermi level", "reference_counted_from": "the Fermi level"}, "structure": {"cell": {"a": 5.422, "b": 4.068, "c": 7.8}, "sites": [["Pd", "4c", 0.0425, 0.25, 0.2114], ["Pd", "4c", 0.1647, 0.25, 0.5667], ["Al", "4c", 0.1949, 0.25, 0.8951]], "relaxed_in": "r²SCAN", "starting_structure": "a calculated one from the Materials Project"}, "ground_state": {"method": "r²SCAN", "program": "our DFT code", "energy_above_hull_meV_per_atom": 0, "magnetic_order": "none"}, "notes_on_the_results": {"notes": ["The remaining notes are on the crystal's structure and ground state.", "Learned potentials relaxed some other structures of this formula and put them higher, and DFT didn't calculate them, so one may still be lower."]}, "run_times": {"this_property": ["VASP, r²SCAN ground state with its core levels, 2 runs: 15 s (1 atom, 24×24×24 k-mesh) and 3.5 min (12 atoms, 504 k-points) on 16 vCPUs.", "VASP, r²SCAN ΔSCF core-level binding energy from a ground state and a core-hole run, 3 runs: from 4.9 min (27 atoms, 4×4×4 k-mesh) to 23 min (48 atoms, 32 k-points) on 16 vCPUs, summing to 45 min.", "Together these used 13 vCPU-hours.", "Its runs, timed or not, include those on its reference."]}}